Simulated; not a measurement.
{"formula": "Ni8Al2As", "space_group": "Immm", "property": "plasma frequency and Fermi velocity", "method": {"name": "r²SCAN", "program": "The DFT code and BoltzTraP2 26.3.1", "known_error": "In our tests on 28 metals, its plasma frequencies missed the measured ones by 13% in the median and were mostly too high, most of all in the magnets Fe and FeSn, at 1.7 and 2.6 times the measured."}, "notes": ["BoltzTraP2 interpolated the bands from 1874 irreducible k-points. The sums over the Fermi surface are at 300 K, without spin–orbit coupling. The plasma frequency is Drude's, unscreened. All electrons are taken to have one mean free path λ, which isn't calculated. Correlations that make electrons heavier are left out."], "structure": {"cell": {"a": 4.046, "b": 5.156, "c": 12.217}, "sites": [["Ni", "4g", 0, 0.2584, 0], ["Ni", "4i", 0, 0, 0.1799], ["Ni", "8l", 0, 0.2395, 0.3544], ["Al", "4j", 0.5, 0, 0.3151], ["As", "2b", 0, 0.5, 0.5]], "relaxed_in": "r²SCAN", "starting_structure": "a calculated one from the Alexandria database"}, "values": {"plasma_frequency_eV": 3.71, "rms_fermi_velocity_1e5_m_per_s": 3.21, "resistivity_times_mean_free_path_1e-16_ohm_m2": 12.9, "lowest_plasma_frequency_eV": 2.97, "highest_plasma_frequency_eV": 4.18, "resistivity_times_mean_free_path_along_best_axis_1e-16_ohm_m2": 9.85, "resistivity_times_mean_free_path_along_worst_axis_1e-16_ohm_m2": 20.7}, "ground_state": {"method": "r²SCAN", "program": "dft", "energy_above_hull_meV_per_atom": 92, "magnetic_order": "none"}, "notes_on_the_results": {"notes": ["The plasma frequency is 4.18 eV along a, 3.87 along c and 2.97 along b, with a root mean square of 3.71. On their own k-mesh, these sums have 0.59 states per eV and atom at the Fermi level.", "The resistivity times λ is 9.85 × 10⁻¹⁶ Ω m² along a, 12.1 along c and 20.7 along b, with a harmonic mean of 12.9."]}, "run_times": {"this_property": ["r²SCAN single point with band energies, 8 runs (11 atoms, 432 k-points): from 9 s (bands at 110 k-points) to 50 s (bands at 937 k-points) on 16 vCPUs, summing to 2.8 min.", "BoltzTraP2, band interpolation and Boltzmann transport, 4 runs (11 atoms, 8 bands): from 5 s (110 irreducible k-points) to 19 s (1,874 irreducible k-points) on 4 vCPUs (AMD EPYC), summing to 36 s.", "Together these used 47 vCPU-minutes."]}}